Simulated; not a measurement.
{"formula": "AuZn3", "space_group": "Pm-3n", "property": "relaxed structure and formation energy", "method": {"name": "r²SCAN", "program": "our DFT code", "known_error": "On alloys and other crystals with few anions or none in our tests, it missed measured formation enthalpies by 0.05 eV per atom and volumes by 1.5% on average. Its competing phases and elements may have used one too. Put on one zero, their energies agreed within 0.13 meV per atom in nine of ten, but about one magnetic run in fifty ended in another state."}, "notes": ["A learned potential took the relaxation's first steps, and DFT finished it. No distortion of lower symmetry was looked for, except any that an order of spins or orbitals brings, so the crystal may be unstable against one.", "The values with spin–orbit coupling rest on a further run, with no atom moved. All the others leave it out. In our tests on six compounds, our DFT code and VASP differed by 0.01 eV per atom on average in the coupling's effect on the formation energy.", "The hull is built from a list of measured and predicted phases of these elements, in the same method. Most of those were relaxed by a learned potential and then loosely by DFT, which in a few left the potential's cell as it was.", "In our tests the cohesive energies of 22 transition metals missed by 0.4 eV per atom on average, and a compound carries its elements' errors in proportion.", "The states at the Fermi level are averaged over about 0.1 eV.", "A label such as Au1 counts that element's sites, in the structure's order.", "The formation energy is relative to fcc Au and hcp Zn."], "values": {"formation_energy_eV_per_atom": -0.18, "energy_above_hull_meV_per_atom": 0, "cohesive_energy_eV_per_atom": 2.14, "band_gap_eV": 0.0, "states_at_fermi_level_per_eV_per_atom": 0.25, "unenhanced_sommerfeld_coefficient_mJ_per_K2_per_mol_of_atoms": 0.58, "density_g_per_cm3": 10.79, "volume_Å3_per_atom": 15.12, "magnetic_order": "none", "formation_energy_with_spin_orbit_eV_per_atom": -0.197, "band_gap_with_spin_orbit_eV": 0.0, "states_at_fermi_level_with_spin_orbit_per_eV_per_atom": 0.24, "dimensions_of_bonding": 3, "is_polar": false, "nearest_neighbours_Å": {"Zn–Zn": 2.57, "Au–Zn": 2.67}, "neighbours": {"Au1": "12 Zn at 2.68 Å [icosahedron]", "Au2": "12 Zn (4 at 2.67 and 8 at 2.82 Å) [distorted cuboctahedron]", "Zn": "8 Zn at 2.57 to 3.14 Å and 4 Au (1 at 2.67, 1 at 2.68 and 2 at 2.82 Å)"}, "shortest_distances_of_other_pairs_Å": {"Au–Au": 3.93}, "lowest_mixture_of_other_formulas": [{"formula": "AuZn5", "space_group": "P-62m", "share_of_atoms": 0.5, "formation_energy_eV_per_atom": -0.118, "structure_is_from": "Alexandria"}, {"formula": "AuZn2", "space_group": "Pnma", "share_of_atoms": 0.5, "formation_energy_eV_per_atom": -0.196, "structure_is_by_analogy": true}], "energy_above_that_mixture_meV_per_atom": -23}, "measured": ["Measured at an unlisted temperature: a = 7.903 Å (Zeitschrift für Metallkunde 49, 234, 1958; COD 1510324). The relaxed volume is 2.0% smaller. In the measured cell, the relaxed fractional coordinates put every atom within 0.01 Å of its measured place.", "Measured: band gap 0 eV (primitive cubic, a metal, no gap).", "Measured: formation enthalpy -93.8 kJ/mol (298 K).", "Measured: volume 15.43 Å³/atom (diffraction)."], "structure": {"cell": {"a": 7.851}, "sites": [["Au", "2a", 0, 0, 0], ["Au", "6c", 0.25, 0, 0.5], ["Zn", "24k", 0, 0.1637, 0.3001]], "relaxed_in": "r²SCAN", "before_relaxation": {"source": "a measured one from the Crystallography Open Database", "space_group": "Pm-3n", "cell": {"a": 7.903}, "sites": [["Au", "2a", 0, 0, 0], ["Au", "6c", 0.25, 0, 0.5], ["Zn", "24k", 0, 0.165, 0.3]]}}, "notes_on_the_results": {"notes": ["Learned potentials relaxed some other structures of this formula and put them higher, and DFT didn't calculate them, so one may still be lower. The nearest are in space groups P-3c1, P6_3cm and P6_3/mmc, and are estimated to lie about 20, 20 and 30 meV per atom higher.", "The relaxed crystal is itself among the listed phases, one from the Materials Project, and the Materials Project or the COD lists a sample in its space group.", "No lower state came from starting with parallel spins."]}, "run_times": {"relaxation_and_ground_state": ["The learned potential PET-MAD, first guess at the structure, which DFT may not use (32 atoms): 16 s on 4 vCPUs (AMD EPYC).", "Our DFT code, r²SCAN single point, 5 runs (32 atoms): from 13 s (5×5×5 k-mesh, light settings) to 43 s (5×5×5 k-mesh, spin-polarised, light settings) on 4 vCPUs, summing to 2.6 min.", "Our DFT code, r²SCAN relaxation (32 atoms, 5×5×5 k-mesh, 4 steps): 45 s on 4 vCPUs (Intel Xeon 6975P-C).", "Our DFT code, r²SCAN single point with band energies (32 atoms, 5×5×5 k-mesh, bands at 36 k-points): 3 s on one H100 GPU.", "Our DFT code, r²SCAN single point with density of states (32 atoms, 54 k-points, 432-point k-mesh for the density of states): 76 s on 4 vCPUs (Intel Xeon Platinum 8259CL).", "Our DFT code, r²SCAN+SOC single point with density of states (32 atoms, 54 k-points, 432-point k-mesh for the density of states): 4 s on one H100 GPU.", "Together these used 20 vCPU-minutes and 7 s of an H100."]}}